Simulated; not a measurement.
{"formula": "PuVO3", "space_group": "P2_1/c", "property": "orbital make-up of the electronic states", "method": {"name": "r²SCAN+U (U = 1 eV on Pu and 1 eV on V), with Löwdin's projections of the states", "program": "dft", "known_error": "We haven't tested it with a U on an f shell, and without a U another choice of orbitals often changes a share by 10 to 60% of itself, and typically moves a centre by 0.1 eV, or by 0.3 for an early metal's d and 0.7 for a metal's p."}, "notes": ["The DFT code projects the states on free atoms' orbitals, made orthogonal by Löwdin's method, and our own script averages over energy, so counts and shares are approximate.", "A shell's centre is the mean energy of the middle 80% of its filled states, over all its element's atoms, and its marks are the means around their 10% and 90% points. Its count includes its share of the bonds, so a formally empty shell has one too.", "What a shell has below the lowest energy that is counted, as in the 2s bands of N, O and F, is left out, so its count can be short.", "Energies are from the valence-band top, and states are counted down to −12 eV. A shell may have gaps between its marks, so its centre is a mean and needn't be a level. Weight in a distant band can pull a mark far out, and the centre too.", "The U lowers the filled states of the shell that it acts on and raises the empty ones, so these figures depend on its size.", "In reality the 5f states of Pu are much changed by spin–orbit coupling and by correlation, which are left out, so their figures are only a rough guide.", "The shares of the highest filled and the lowest empty state are means over any states that are degenerate with them. Those within 0.3 eV can differ, since a flatter band nearby can outweigh that state.", "The rest of the states lies in shells that aren't named, such as most elements' outer s, or in no orbital, as between the atoms. Most metals' empty p shells aren't projected on, so their neighbours' counts and shares take in part of that weight.", "The d shell of Pu is wide enough to take in part of the neighbours' states, so its weight in the filled states can be too high.", "The remaining notes are on the crystal's structure and ground state.", "In our tests on oxides, the gap in r²SCAN with a U missed measured ones by 0.5 eV on average, and was about as often too wide as too narrow.", "With spin–orbit coupling a gap in r²SCAN+U is usually too narrow, so it needn't be nearer the real one than the gap without.", "r²SCAN+U can choose the wrong magnetic order, or give one to a crystal that really has none.", "With a U, an order of the d orbitals can distort a crystal far more than it really does."], "caution": "The crystal's structure or ground state is in some doubt; see the notes after the results.", "values": {"filled_shells": {"Pu 6d": {"electrons_per_atom": 1.2, "centre_eV": -5.18, "lower_mark_eV": -6.6, "upper_mark_eV": -2.9}, "Pu 5f": {"electrons_per_atom": 5.2, "centre_eV": -0.97, "lower_mark_eV": -2.9, "upper_mark_eV": -0.2}, "V 3d": {"electrons_per_atom": 3.1, "centre_eV": -2.8, "lower_mark_eV": -6.1, "upper_mark_eV": -0.4}, "O 2p": {"electrons_per_atom": 4.9, "centre_eV": -4.63, "lower_mark_eV": -6.3, "upper_mark_eV": -2.9}}, "shares_within_0.3_eV_of_the_valence_band_top_percent": {"Pu 5f": 73, "V 3d": 16, "O 2p": 9, "Pu 6d": 1, "the rest": 1}, "shares_within_0.3_eV_of_the_conduction_band_bottom_percent": {"V 3d": 76, "O 2p": 12, "Pu 5f": 8, "Pu 6d": 3, "the rest": 1}, "shares_of_the_highest_filled_state_percent": {"Pu 5f": 81, "O 2p": 9, "V 3d": 7, "Pu 6d": 2, "the rest": 1}, "shares_of_the_lowest_empty_state_percent": {"V 3d": 72, "O 2p": 12, "Pu 5f": 12, "Pu 6d": 2, "the rest": 1}}, "structure": {"cell": {"a": 7.651, "b": 5.515, "c": 5.605, "beta": 90.2}, "sites": [["Pu", "4e", 0.2502, 0.0053, 0.4567], ["V", "2a", 0, 0, 0], ["V", "2b", 0.5, 0, 0], ["O", "4e", 0.0394, 0.2005, 0.6919], ["O", "4e", 0.2503, 0.578, 0.5181], ["O", "4e", 0.4608, 0.1916, 0.7019]], "relaxed_in": "r²SCAN+U (U = 1 eV on Pu and 1 eV on V)", "starting_structure": "a calculated one from the Materials Project"}, "ground_state": {"method": "r²SCAN+U", "program": "dft", "energy_above_hull_meV_per_atom": 0, "magnetic_order": "antiferromagnetic"}, "notes_on_the_results": {"notes": ["The remaining notes are on the crystal's structure and ground state.", "The crystal's structure is within 0.1 Å of space group Pnma.", "The crystal's relaxation began in space group Pnma with 20 atoms in the primitive cell, and didn't keep that symmetry.", "The ground state's moments on plutonium are the spins alone, without the orbital moments that spin–orbit coupling brings. The real moments on plutonium, and their order, may be quite different, or they may vanish.", "The electrons with a U may settle in several states, and this is the lowest that a search found in this cell.", "The ground state's band edges weren't searched for again with spin–orbit coupling, so its gap with that may be too wide."]}, "run_times": {"this_property": ["r²SCAN+U single point with density of states (40 atoms, 60 k-points, 400-point k-mesh for the density of states, spin-polarised): 7.4 min on 16 vCPUs (AMD EPYC)."]}}